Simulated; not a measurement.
{"formula": "K6RhF12", "space_group": "P-1", "property": "effective masses", "method": {"name": "r²SCAN without spin–orbit coupling or phonons, as the bare bands' conductivity masses, averaged over each edge's carriers at 300 K", "program": "The DFT code and BoltzTraP2 26.3.1"}, "notes": ["A carrier's mass is the harmonic mean over directions.", "The distance to the next band is the least at one k-point, among the states within 0.1 eV of the edge.", "A density-of-states mass is that of one band with both spins which would hold as many carriers.", "The moments are held in their order, which a real crystal may have lost at 300 K. Another order, even of nearly the same energy, can halve or double a heavy mass.", "Values are capped at 50 mₑ. A heavier mass is only rough, and the interpolation's noise can make it far too light.", "Coordinates of k are in the reciprocal axes of the conventional cell.", "The remaining notes are on the crystal's structure and ground state.", "r²SCAN can choose the wrong magnetic order, or give one to a crystal that really has none."], "caution": "Some of these results are doubtful; see the notes after them.", "values": {"electron_mass_mₑ": "over 50", "electron_masses_by_direction_mₑ": {"at 2° from b": "over 50", "at 18° from [101]": "over 50", "at 5° from [10−1]": "over 50"}, "electron_density_of_states_mass_mₑ": 19, "effective_density_of_conduction_states_at_300_K_per_cm3": 2e+21, "conduction_bottom_at": "zone-boundary point k = (0, 0.5, −0.5)", "distance_to_the_next_conduction_band_of_its_spin_eV": 0.21, "distance_to_the_conduction_bottom_of_the_other_spin_eV": 2.26, "hole_mass_mₑ": "over 50", "hole_masses_by_direction_mₑ": {"at 17° from [111]": "over 50", "at 12° from [01−1]": "over 50", "at 8° from [1−1−1]": "over 50"}, "hole_density_of_states_mass_mₑ": 26, "effective_density_of_valence_states_at_300_K_per_cm3": 3.4e+21, "valence_top_at": "zone-boundary point k = (0, 0.5, −0.5)", "distance_to_the_next_valence_band_of_its_spin_eV": 0.0, "distance_to_the_valence_top_of_the_other_spin_eV": 0.27}, "structure": {"cell": {"a": 7.182, "b": 7.206, "c": 7.213, "alpha": 101.11, "beta": 93.07, "gamma": 105.15}, "sites": [["K", "2i", 0.1198, 0.536, 0.2776], ["K", "2i", 0.2694, 0.1714, 0.6415], ["K", "2i", 0.4724, 0.7472, 0.8072], ["Rh", "1a", 0, 0, 0], ["F", "2i", 0.041, 0.2508, 0.9362], ["F", "2i", 0.1125, 0.1234, 0.2539], ["F", "2i", 0.2079, 0.4839, 0.5994], ["F", "2i", 0.2564, 0.9872, 0.9299], ["F", "2i", 0.4021, 0.8702, 0.4864], ["F", "2i", 0.446, 0.5724, 0.1036]], "relaxed_in": "r²SCAN", "starting_structure": "a calculated one from the Alexandria database"}, "ground_state": {"method": "r²SCAN", "program": "dft", "energy_above_hull_meV_per_atom": 37, "magnetic_order": "ferromagnetic", "kind_of_order_is_decided_in_this_method": false}, "notes_on_the_results": {"notes": ["Electrons, whose edge lies at the zone-boundary point k = (0, 0.5, −0.5): 180 mₑ at 2° from b, 5800 at 18° from [101] and 8200 at 5° from [10−1], with a harmonic mean of 520. Their density-of-states mass, that of one band with both spins which would hold as many carriers as all their valleys do, is 18.6 mₑ. At the edge's own wavevector, the next band of its spin lies 0.23 eV higher. Among the states within 0.1 eV of the edge, that vertical distance falls to about 0.21 eV. The other spin's edge lies about 2.26 eV higher.", "Holes, whose edge lies at the zone-boundary point k = (0, 0.5, −0.5): 210 mₑ at 17° from [111], 610 at 12° from [01−1] and 970 at 8° from [1−1−1], with a harmonic mean of 400. Their density-of-states mass, that of one band with both spins which would hold as many carriers as all their valleys do, is 26.4 mₑ. At the edge's own wavevector, the next band of its spin lies 0.02 eV lower. Among the states within 0.1 eV of the edge, that vertical distance falls to zero. The other spin's edge lies about 0.27 eV lower.", "HSE06 puts the conduction bottom at zone-boundary point k = (0, 0.5, 0), so the electrons' masses may differ from these.", "HSE06 puts the valence top at zone-boundary point k = (0, 0.5, 0), so the holes' masses may differ from these.", "The gap of these bands, 0.62 eV, is well under HSE06's, 2.36, so their edges may be other states than the real ones, or have other shapes.", "The remaining notes are on the crystal's structure and ground state.", "The crystal's relaxation moved far from the starting structure.", "The crystal's relaxation began in space group R-3 with 19 atoms in the primitive cell, and didn't keep that symmetry.", "The magnetic order is undecided, since the lowest states are too close to rank with confidence.", "Without a U, the gap in r²SCAN of a compound with moments on an open d shell can be several times too narrow.", "The ground state leaves out spin–orbit coupling, which is strong on Rh, and can change or remove the moments, and with them the order and any gap."], "on_the_method": {"known_error": "We have no test on magnets or on bands as narrow as its electrons' and holes', whose masses depend strongly on the functional, and whose real carriers often hop as small polarons."}}, "run_times": {"this_property": ["r²SCAN single point with band energies, 5 runs (19 atoms, 120 k-points, spin-polarised): from 40 s (bands at 1 k-point) to 1.8 min (bands at 320 k-points) on 16 vCPUs (Intel Xeon), summing to 5.9 min.", "BoltzTraP2, band interpolation and Boltzmann transport (19 atoms, 15 bands, 86 irreducible k-points): 5 s on 4 vCPUs (AMD EPYC).", "Together these used 94 vCPU-minutes."]}}